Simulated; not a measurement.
{"material": "amorphous Si₄₂N₃₁H₂₇ at 2.262 g/cm³", "family": "covalent amorphous films", "design": {"base": "Si", "second": "H", "second_percent": 27, "third": "N", "third_percent": 31, "fourth": null, "fourth_percent": 0, "packing": 89}, "nominal_atomic_percent": {"H": 27.0, "N": 31.0, "Si": 42.0}, "method": "One cell of this glass, which learned potentials quenched from the melt and DFT then relaxed. One cell's values scatter about the glass's. Springs hindered gas molecules from forming while it was hot, and where there is Si they also hinder any O from bonding to C or H. The density is an input. So fast a quench leaves far more dangling bonds than a real film has, and the composition may really crystallise or unmix. VASP then calculated the cells in r²SCAN+rVV10 at one k-point, without spin. A cell counts as relaxed if no force is over 0.15 eV/Å. A learned potential proposes how the ions follow a strain or a field, and directions in which it slides are pinned. That can leave one cell's modulus a fifth too high. The moduli are Voigt's averages, an upper bound. Neighbours are counted within 0.4 Å of the sum of their covalent radii but not across four-membered rings, and their means are over the atoms other than hydrogen. The mean bond length averages each kind of bond's median, and leaves out bonds to hydrogen. The formation energy is from the elements' crystals and molecules, whose runs had their own cutoff and k-meshes, with no correction. The electrons' responses are plain r²SCAN's. The spectrum is of independent electrons on a finer mesh, with the empty bands raised by HSE06's shift. The index is at 633 nm, from ε∞ in a finite field, with that spectrum's dispersion. A defect's absorption can pull a cell's index below √ε∞.", "check_against_measurements": {"summary": "Against measurements on deposited films, at their measured densities, this method's mean error, and its root-mean-square error in a change, were: Young's modulus 15% high and 31% (9 cases, and 4 with no value); index 31% high and 76% (10 cases, and 7 with no value); dielectric constant κ 4% low and 23% (13 cases, and 1 with no value). Over amorphous materials of all sorts, they were 1% high and 2% for 50 bond lengths, and 1% high and 13% for 53 coordination numbers. The index did no better than predicting no change. No formation energy or thermal conductivity was compared.", "properties": {"Young's modulus": {"bar": "missed, with an error in a change of 31%, against a bar of 22% and 143% for predicting no change", "least_change_taken_as_resolved": "37%"}, "dielectric constant κ": {"bar": "missed, with an error in a change of 23%, against a bar of 15% and 40% for predicting no change", "least_change_taken_as_resolved": "27%"}, "mean bond length": {"bar": "missed, with an error in a change of 2.7% among films, against a bar of 2% and 22% for predicting no change", "least_change_taken_as_resolved": "4%"}, "mean coordination number": {"bar": "missed, with an error in a change of 13% (15% among films), against a bar of 10% and 69% for predicting no change", "least_change_taken_as_resolved": "17%"}}, "failed": {"refractive index": "an error in a change of 76%, against a bar of 3.5% and 18% for predicting no change"}}, "atoms_in_the_cell": {"H": 33, "N": 37, "Si": 51}, "density_g_per_cm3": 2.262, "youngs_modulus_gpa": 118.286, "mean_coordination": 3.591, "mean_bond_length_angstrom": 1.889, "formation_energy_ev_per_atom": -0.523, "pressure_gpa": 0.116, "static_dielectric_constant": 7.509, "refractive_index": 2.354, "bulk_modulus_gpa": 78.496, "shear_modulus_gpa": 47.358, "electronic_dielectric_constant": 4.932, "hse06_gap_between_levels_at_gamma_ev": 1.614, "failures": [], "structure_from_the_learned_potential": {"cubic_cell_side_angstrom": 11.335, "positions_angstrom": {"H": [[4.968, 7.225, 7.968], [6.018, 0.538, 3.823], [1.334, 8.892, 2.565], [2.427, 4.781, 4.736], [11.309, 8.958, 1.667], [8.539, 1.609, 5.673], [9.464, 3.874, 5.527], [9.578, 1.822, 9.631], [11.086, 4.935, 3.986], [6.274, 9.82, 4.575], [0.406, 4.259, 6.758], [4.382, 9.536, 9.441], [1.268, 7.74, 8.518], [4.471, 4.536, 8.985], [3.411, 4.735, 2.447], [8.51, 10.985, 4.317], [8.626, 2.776, 0.125], [11.334, 8.033, 4.488], [5.214, 4.453, 0.42], [2.545, 8.778, 3.811], [5.889, 3.407, 2.353], [5.561, 5.963, 4.597], [1.093, 10.406, 7.563], [10.755, 6.499, 1.843], [7.718, 1.535, 8.098], [7.282, 7.963, 5.3], [8.566, 8.322, 3.242], [7.26, 10.748, 8.267], [4.351, 6.044, 5.751], [2.75, 6.313, 6.953], [5.007, 9.817, 7.322], [3.752, 6.35, 9.782], [9.331, 9.376, 1.514]], "N": [[3.964, 3.319, 6.683], [3.212, 0.128, 8.11], [10.685, 0.029, 5.86], [1.442, 0.24, 3.779], [1.952, 3.885, 4.8], [2.58, 4.605, 11.313], [1.484, 0.574, 0.82], [3.763, 1.715, 4.494], [3.639, 10.523, 5.272], [3.493, 8.755, 1.185], [0.681, 0.898, 9.208], [1.599, 1.633, 6.356], [3.597, 2.502, 1.302], [10.624, 10.492, 10.952], [5.617, 0.895, 6.465], [6.46, 3.601, 7.199], [0.905, 9.378, 1.763], [1.052, 3.677, 2.151], [1.698, 7.287, 11.062], [1.947, 9.978, 10.33], [5.013, 5.445, 5.272], [6.186, 1.957, 0.397], [0.871, 5.287, 9.252], [10.985, 2.283, 4.139], [6.01, 9.69, 0.747], [5.293, 2.03, 9.007], [10.478, 7.736, 10.084], [8.123, 9.331, 10.266], [0.276, 3.087, 10.862], [10.424, 0.27, 2.252], [3.786, 11.248, 2.324], [2.471, 2.852, 8.944], [8.193, 0.195, 0.562], [6.195, 2.987, 4.643], [9.893, 9.978, 8.219], [3.992, 0.397, 10.85], [8.222, 2.163, 2.603]], "Si": [[0.767, 11.226, 2.236], [0.806, 11.239, 10.619], [7.824, 8.095, 6.674], [9.782, 5.489, 1.325], [7.216, 3.372, 3.337], [9.774, 6.805, 6.802], [7.323, 7.576, 2.867], [2.449, 7.772, 6.751], [8.208, 5.46, 3.166], [11.234, 4.257, 8.141], [7.819, 1.809, 0.913], [2.807, 2.657, 5.608], [10.03, 1.942, 2.667], [0.579, 3.736, 3.81], [2.608, 3.901, 1.545], [9.276, 5.25, 8.566], [5.451, 1.442, 4.82], [6.432, 6.991, 8.133], [4.667, 9.812, 1.877], [8.324, 10.2, 7.407], [3.2, 0.856, 0.972], [8.827, 5.221, 5.436], [3.412, 10.618, 9.641], [7.401, 5.012, 7.341], [5.396, 3.934, 5.893], [3.515, 8.765, 4.959], [9.613, 10.729, 1.009], [9.837, 9.369, 9.833], [7.384, 7.691, 10.181], [1.609, 3.949, 10.093], [10.964, 2.29, 9.45], [0.694, 7.0, 9.685], [4.089, 3.229, 8.454], [9.295, 6.477, 10.525], [5.155, 3.114, 1.033], [5.559, 1.005, 10.381], [3.168, 0.206, 3.945], [11.131, 10.08, 6.981], [7.062, 10.546, 11.004], [1.947, 1.343, 8.102], [8.954, 0.184, 5.629], [0.259, 8.013, 5.97], [5.552, 8.758, 3.802], [6.274, 7.917, 0.819], [4.34, 11.018, 6.806], [6.378, 1.937, 7.679], [2.063, 8.845, 0.312], [0.483, 1.031, 5.092], [3.108, 6.231, 11.118], [10.997, 3.448, 1.113], [4.221, 7.131, 1.559]]}}, "structure_relaxed_by_dft": {"cubic_cell_side_angstrom": 11.335, "positions_angstrom": {"H": [[4.955, 7.16, 7.93], [6.054, 0.505, 3.847], [1.37, 8.921, 2.571], [2.32, 4.827, 4.95], [11.305, 8.952, 1.724], [8.589, 1.601, 5.732], [9.494, 3.841, 5.59], [9.556, 1.897, 9.569], [11.106, 4.953, 4.041], [6.22, 9.771, 4.571], [0.466, 4.245, 6.752], [4.367, 9.506, 9.49], [1.126, 7.834, 8.494], [4.53, 4.534, 9.035], [3.444, 4.743, 2.489], [8.558, 11.016, 4.308], [8.655, 2.754, 0.157], [11.136, 8.15, 4.471], [5.229, 4.472, 0.447], [2.559, 8.961, 3.704], [5.898, 3.5, 2.385], [5.586, 5.929, 4.596], [1.128, 10.375, 7.626], [10.789, 6.499, 1.87], [7.738, 1.474, 8.166], [7.21, 7.893, 5.31], [8.526, 8.32, 3.27], [7.28, 10.716, 8.247], [4.453, 6.038, 5.845], [2.4, 6.531, 4.87], [5.015, 9.79, 7.365], [3.776, 6.334, 9.78], [9.332, 9.357, 1.549]], "N": [[4.001, 3.306, 6.718], [3.216, 0.12, 8.147], [10.718, 0.012, 5.893], [1.447, 0.253, 3.799], [1.989, 3.865, 4.815], [2.573, 4.647, 0.006], [1.481, 0.592, 0.842], [3.787, 1.693, 4.536], [3.609, 10.513, 5.328], [3.464, 8.78, 1.176], [0.671, 0.929, 9.225], [1.621, 1.63, 6.379], [3.601, 2.521, 1.305], [10.596, 10.525, 10.958], [5.624, 0.878, 6.503], [6.504, 3.559, 7.234], [0.898, 9.39, 1.778], [1.065, 3.695, 2.175], [1.72, 7.31, 11.026], [1.92, 10.006, 10.348], [5.143, 5.456, 5.372], [6.19, 1.961, 0.444], [0.89, 5.314, 9.247], [11.003, 2.284, 4.149], [5.989, 9.664, 0.756], [5.307, 2.01, 9.039], [10.471, 7.753, 10.112], [8.107, 9.335, 10.266], [0.267, 3.109, 10.876], [10.43, 0.277, 2.255], [3.79, 11.26, 2.353], [2.489, 2.867, 8.97], [8.174, 0.18, 0.604], [6.217, 2.961, 4.674], [9.9, 9.955, 8.211], [3.991, 0.401, 10.881], [8.236, 2.169, 2.632]], "Si": [[0.774, 11.229, 2.254], [0.786, 11.267, 10.639], [7.78, 8.049, 6.667], [9.795, 5.504, 1.344], [7.253, 3.381, 3.401], [9.778, 6.829, 6.748], [7.277, 7.573, 2.899], [2.423, 7.149, 6.287], [8.206, 5.468, 3.189], [11.275, 4.295, 8.126], [7.824, 1.797, 0.945], [2.843, 2.654, 5.636], [10.042, 1.933, 2.698], [0.61, 3.755, 3.844], [2.621, 3.936, 1.57], [9.325, 5.299, 8.539], [5.474, 1.408, 4.847], [6.413, 6.955, 8.159], [4.642, 9.802, 1.891], [8.331, 10.145, 7.389], [3.2, 0.87, 1.002], [8.841, 5.18, 5.461], [3.404, 10.609, 9.68], [7.428, 4.986, 7.369], [5.436, 3.914, 5.933], [3.4, 8.769, 4.935], [9.602, 10.714, 1.032], [9.824, 9.377, 9.839], [7.359, 7.689, 10.196], [1.62, 3.979, 10.109], [10.964, 2.331, 9.449], [0.7, 7.039, 9.658], [4.112, 3.238, 8.487], [9.294, 6.489, 10.534], [5.165, 3.134, 1.078], [5.557, 1.012, 10.425], [3.172, 0.189, 3.984], [11.178, 10.043, 7.002], [7.046, 10.524, 11.041], [1.954, 1.354, 8.126], [8.991, 0.169, 5.642], [0.265, 8.02, 5.902], [5.457, 8.706, 3.818], [6.245, 7.871, 0.837], [4.347, 10.997, 6.84], [6.406, 1.904, 7.719], [2.043, 8.857, 0.315], [0.5, 1.032, 5.119], [3.149, 6.27, 11.125], [11.016, 3.471, 1.136], [4.162, 7.135, 1.668]]}}, "run_times": ["melt and quenches on learned NEPs in LAMMPS, and an anneal on PET-MAD-S 1.6, 6 runs (121 to 124 atoms): 5,898 to 7,524 s each on 4 vCPUs (AMD EPYC).", "r²SCAN+rVV10 relaxation in VASP, 6 runs (121 to 124 atoms): 690 to 1,413 s each on 16 vCPUs (AMD EPYC).", "r²SCAN response to a field in VASP, 4 runs (121 to 124 atoms): 1,044 to 2,137 s each on 16 vCPUs (AMD EPYC).", "r²SCAN+rVV10 force constants in VASP, 4 runs (121 to 124 atoms): 613 to 858 s each on 16 vCPUs (AMD EPYC).", "r²SCAN+rVV10 elastic constants in VASP, 6 runs (121 to 124 atoms): 818 to 1,350 s each on 16 vCPUs (AMD EPYC).", "HSE06 levels in VASP, 4 runs (121 to 124 atoms): 122 to 130 s each on 16 vCPUs (AMD EPYC).", "r²SCAN optical spectrum in VASP, 4 runs (121 to 124 atoms): 378 to 718 s each on 16 vCPUs (AMD EPYC)."]}